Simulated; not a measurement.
{"material": "amorphous Sb₃₃As₂₉S₃₈", "family": "infrared chalcogenide glasses", "design": {"base": "S", "second": "Sb", "second_percent": 33, "third": "As", "third_percent": 29, "fourth": null, "fourth_percent": 0}, "nominal_atomic_percent": {"As": 29.0, "S": 38.0, "Sb": 33.0}, "method": "A learned potential (a NEP) cooled 6 melts of about 100 atoms (starting temperature 1200 K) at 0.7 K/ps, under 0.3 GPa, and another, PET-MAD, annealed them. r²SCAN+rVV10 then relaxed each glass's atoms and volume at 0 K. The melts were cooled under a load, which was chosen to bring six trial glasses near their measured densities. So fast a quench leaves more disorder than a real glass has, and the composition may really crystallise or unmix. VASP then calculated the cells in r²SCAN+rVV10 at one k-point, without spin. A cell counts as relaxed if no force is over 0.15 eV/Å. A learned potential proposes how the ions follow a strain or a field, and directions in which it slides are pinned. That can leave one cell's modulus a fifth too high. The moduli are Voigt's averages, an upper bound. Neighbours are counted within 0.4 Å of the sum of their covalent radii but not across four-membered rings, and their means are over the atoms. The mean bond length averages each kind of bond's median. The formation energy is from the elements' crystals and molecules, whose runs had their own cutoff and k-meshes, with no correction. The electrons' responses are plain r²SCAN's. The spectrum is of independent electrons on a finer mesh, with the empty bands raised by HSE06's shift. Tauc's line is fitted where α is 100,000 to 400,000 per cm. The index is at 1550 nm, from that spectrum alone. The index leaves out the defects' absorption, below the Tauc gap or under 0.25 eV in r²SCAN. A nearly gapless cell's index can be a fifth from the others'.", "check_against_measurements": {"summary": "Against measurements on chalcogenide films and glasses, this method's mean error, and its root-mean-square error in a change, were: density 3% low and 4% (32 cases, and 1 with no value); Young's modulus 14% low and 20% (32 cases); index 7% high and 11% (18 cases); dielectric constant κ 4% high and 24% (8 cases, and 2 with no value); Tauc gap 22% low and 29% (27 cases). Over amorphous materials of all sorts, they were 1% high and 2% for 50 bond lengths, and 1% high and 13% for 53 coordination numbers. Between like materials the Tauc gap did no better than predicting no change. There were too few cases to judge dielectric constant κ. No formation energy or thermal conductivity was compared.", "properties": {"density": {"bar": "met", "least_change_taken_as_resolved": "10%"}, "Young's modulus": {"bar": "missed, with an error in a change of 20%, against a bar of 13% and 44% for predicting no change", "least_change_taken_as_resolved": "22%"}, "refractive index": {"bar": "missed, with an error in a change of 11%, against a bar of 3.5% and 22% for predicting no change", "least_change_taken_as_resolved": "13%"}, "mean bond length": {"bar": "missed, with an error in a change of 2.7% among films, against a bar of 2% and 22% for predicting no change", "least_change_taken_as_resolved": "4%"}, "mean coordination number": {"bar": "missed, with an error in a change of 13% (15% among films), against a bar of 10% and 69% for predicting no change", "least_change_taken_as_resolved": "17%"}}, "failed": {"Tauc gap, between like materials": "an error in a change of 29%, against a bar of 9% and 24% for predicting no change"}}, "remarks": ["Tauc's line is fitted to the cells' mean r²SCAN spectrum of independent electrons, raised by that much, where α is 100,000 to 400,000 cm⁻¹."], "caution": "Some of these results are doubtful; see the notes after them.", "density_g_per_cm3": {"mean": 4.445, "standard_error": 0.027, "cells": 6}, "youngs_modulus_gpa": {"mean": 21.932, "standard_error": 1.285, "cells": 6}, "refractive_index": {"mean": 3.387, "standard_error": 0.07, "cells": 4}, "static_dielectric_constant": {"mean": 19.718, "standard_error": 1.234, "cells": 4}, "tauc_gap_ev": {"mean": 1.1, "standard_error": 0.056, "cells": 4}, "mean_coordination": {"mean": 2.673, "standard_error": 0.012, "cells": 6}, "mean_bond_length_angstrom": {"mean": 2.531, "standard_error": 0.002, "cells": 6}, "formation_energy_ev_per_atom": {"mean": -0.06, "standard_error": 0.003, "cells": 6}, "reuss_lower_bound_on_youngs_modulus_gpa": 19.854, "neighbours": {"As": {"As": {"number": 1.77, "median_distance_angstrom": 2.485}, "S": {"number": 0.391, "median_distance_angstrom": 2.271}, "Sb": {"number": 0.897, "median_distance_angstrom": 2.711}}, "S": {"As": {"number": 0.298, "median_distance_angstrom": 2.271}, "Sb": {"number": 1.724, "median_distance_angstrom": 2.49}}, "Sb": {"As": {"number": 0.788, "median_distance_angstrom": 2.711}, "S": {"number": 1.985, "median_distance_angstrom": 2.49}, "Sb": {"number": 0.313, "median_distance_angstrom": 2.949}}}, "spectrum": {"note": "Near and below the gap it includes the defect states that so fast a quench leaves.", "photon_energy_ev": [0.1, 0.6, 1.1, 1.6, 2.1, 2.6, 3.1, 3.6, 4.1], "epsilon_2": [0.0, 0.862, 1.384, 3.082, 6.397, 9.075, 10.942, 12.161, 12.49]}, "notes_on_the_results": {"remarks": ["Cell 3's response to a field is kept, but is doubtful. Its gap in r²SCAN is under 0.25 eV on the spectrum's finer mesh, and defect levels often inflate such a cell's ε∞, which here is 12.5.", "Where a cell's gap on that mesh is over 0.25 eV, ε∞ is 9.8, 9.7, 11.4.", "HSE06's highest filled and lowest empty levels at Γ, which may be a defect's, lie 1.04, 1.16, 0.56, 0.86 eV apart in the cells. It puts the six levels on each side of the gap 0.37 eV further apart, on average, than r²SCAN does.", "The cells' own indices are 3.265, 3.263, 3.527, 3.483, and those cells' mean density is 4.424 g/cm³."]}, "run_times": ["melt and quench on a learned NEP in LAMMPS, and an anneal on PET-MAD-S 1.6, 6 runs (100 atoms): 1,299 to 1,650 s each on 4 vCPUs (AMD EPYC).", "r²SCAN+rVV10 relaxation in VASP, 6 runs (100 atoms): 637 to 1,317 s each on 16 vCPUs (AMD EPYC, Intel Xeon).", "r²SCAN response to a field in VASP, 4 runs (100 atoms): 1,075 to 4,819 s each on 16 vCPUs (AMD EPYC, Intel Xeon).", "r²SCAN+rVV10 force constants in VASP, 4 runs (100 atoms): 522 to 773 s each on 16 vCPUs (AMD EPYC).", "r²SCAN+rVV10 elastic constants in VASP, 6 runs (100 atoms): 693 to 1,270 s each on 16 vCPUs (AMD EPYC, Intel Xeon).", "HSE06 levels in VASP, 4 runs (100 atoms): 178 to 269 s each on 16 vCPUs (AMD EPYC, Intel Xeon).", "r²SCAN optical spectrum in VASP, 4 runs (100 atoms): 422 to 880 s each on 16 vCPUs (AMD EPYC, Intel Xeon)."]}